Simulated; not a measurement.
{"film": "TiSi2", "face": "C49-TiSi₂(021)", "precursor": "Ti(N(CH3)2)3Cp", "co_reactants": ["SiH2Cl2"], "abbreviations": {"CpH": "cyclopentadiene, C5H6", "Cp": "cyclopentadienyl, C5H5"}, "about": "A calculated cycle of thermal atomic layer deposition (ALD), in growth on one face of the film itself, so it says nothing of nucleation on another material. Its values are calculated, and use a measurement only where they say so. The precursor and the process may never have been tried, and volatility wasn't calculated. * marks an adsorbed species, (g) a gas and (s) a solid. Formulas show which atoms are joined, and no multiple bonds.", "caveat": "In rev-vdW-DF2's tests of this slab with Cl, CO and an adatom, a finer k-mesh than the energies' moved an energy of adsorption by up to 0.010 eV (0.7%), a wider cell (where the site was the same) by 0.01 eV (0.8%), and more held layers by 0.04 eV (3.3%), where the percentages are of those energies' mean size. By rev-vdW-DF2's static energies this ending would take up more Si even at the film's Si-poor limit, so a lone fragment here binds to a face that would probably be partly covered. The solid TiSi2 of a cycle's reactions is the usual form, against which this one's static energy is -0.015 eV an atom in rev-vdW-DF2. The film is taken to be this form of the crystal, though it may grow in another, or be amorphous.", "series": ["Thermal ALD on C49-TiSi₂(021) with SiH2Cl2, in which the metal's precursor changes", "Thermal ALD on C49-TiSi₂(021) from Ti(N(CH3)2)3Cp, in which the co-reactant changes", "Thermal ALD from Ti(N(CH3)2)3Cp and SiH2Cl2, in which the film or its face changes"], "conditions": "Ti(N(CH3)2)3Cp at 10 Pa for 2 s, then SiH2Cl2 at 100 Pa for 10 s, each followed by 5 s in vacuum.", "method": {"slab": "The slab was cut from the crystal at rev-vdW-DF2's lattice (a = 3.537, b = 13.585, c = 3.572 Å), and is 8.6 Å thick, with its lowest 56% of atoms held and Si outermost. In rev-vdW-DF2 it had the lowest surface energy, by only 0.1%, of 34 endings of 9 low-index faces that aren't polar, each in its smallest cell, at chemical potentials midway between those of the film's equilibria with its two neighbouring solids.", "dft": "Plane-wave PAW DFT in our DFT code. Each adsorbed fragment and each step was calculated alone on a slab about 11 to 14 Å wide. Learned potentials proposed poses and paths, and rev-vdW-DF2 gave the structures and the adsorbates' harmonic vibrations. r²SCAN+rVV10, optB88-vdW and RPBE are single points on those. optB88-vdW is close kin to rev-vdW-DF2, so their agreement shows little. RPBE has no dispersion, and can leave a molecule unbound on those structures, which acts as a false barrier to its landing, so its kinetics means little for bulky precursors.", "network": "The steps were listed by rule: the loss of each ligand, the scissions of small fragments, chosen transfers of H and of ligands, and the ways to volatile products. A step outside that list may be faster. A metal complex or silane that any of our cycles doses is taken only in the pose in which it lands, even where a step makes it on the face. Some have a form that is lower by 0.2 to about 2 eV, so such a step can be far too slow. A larger ligand breaks down only by the one or two routes that a rough search with the learned potential PET-MAD found easiest, and takes H in one order. That choice matters: for one Ru precursor, adding other cycles' carbon fragments cut the growth 7 to 600 times, and the precursor's own deposition thousands of times.", "rates": "Harmonic transition-state theory, on the adsorbates' own modes less a saddle's lowest, with those under 50 cm⁻¹ raised to that, and ideal gases with their full entropy. There's no tunnelling, and equivalent paths count once. Diffusion and a molecule's landing in its adsorbed state are assumed to have no barrier. An atom joins or leaves a solid, with no barrier, as a bare adatom. On a flat face a lone one usually lies well above the solid, so the last ligand may leave more easily at a real step or island. A metal atom can also do so with one of the face's O, as at a kink, and in a further run with one halogen. Either can give etching, which may or may not be real. Where DFT's layers of a compound film's own elements, or of Al or Zn, gather into islands, atoms also pass straight between those and the solids, which can speed etching as well as growth, though a step's values are a lone adatom's. Other atoms first have to leave theirs.", "simulation": "Our own mean-field rate equations, with 15 sites a nm² and nothing fitted to measurements, ran from the clean face for up to 100 cycles. Residues can go on building up for thousands, so even a growth that isn't marked as still changing may later fall, or stop. By-products never return, one with a metal, Si or B but no C or H leaves no faster than its vapour pressure in that functional allows (where it isn't also a reactant, and the calculated solids and 100 Pa of O2 can make it up; RPBE's is often many powers of ten above the others', and can give false etching), and the face keeps its structure. In a cycle, residues stay on top and block the face, and a solid that their chemical potentials favour is only noted. The precursor was also run by itself, on the steps that all its cycles on this face share, and once more with its metal's carbides, nitrides, oxides and phosphides free to grow and one atomic layer of the film within reach. Any carbon of its own can also become graphite, with no barrier, in a third such run, and in no other. In those three its own O, and its N except on a nitride, are crowded as its other fragments are. No other solid has a surface of its own, so the model can miss the growth of an oxide that ends a real window. The cycles ended sooner only where they repeated exactly, or were very slow to integrate. Any others are marked as still changing if their deposit varied by over 5% plus 0.005 atoms a nm² in the last 30, unless they swing. A swing's mean can depend on the time steps. The metal and each calculated compound of the film's two elements can grow, with no barrier to nucleation or to mixing, though a bare metal atom reaches a compound only through its pure solid, and one atomic layer of the earlier film can react in each cycle, or in the whole of a reactant's run by itself. Many windows rest on that depth. Si or B that nothing takes up stays adsorbed, so its dose limits itself by assumption. Bare foreign adatoms that are under 1e-20 a site name no solid, unless the face also holds islands of them, or bare carbon chains.", "crowding": "A fragment's binding weakens as in DFT's layers of it, or of one with the same two or more atoms other than H, and steeply beyond the densest, which a small cell can make too sharp for a large ligand. Any other, and NH3, is raised by the layer's spreading pressure times its van der Waals footprint, and if it's volatile by at most its binding. Any attraction in DFT's layers is left out, unless single atoms gather into islands. A gas with a calculated vapour pressure counts as volatile above 1e-4 Pa, a sharp switch that can itself start or stop the growth. Only this cycle's own layers lend their curves, so another cycle on this face may crowd the same fragment differently. A molecule that may lie on top of the layer takes almost no room, so one that evaporates slowly can pile up past a layer. A metal complex's saddle is raised as its reactants are, and any other by the mean of its two sides. There are no hydrogen bonds between unlike species, so NH3 and H2O are hindered too much. In 5678 of our rev-vdW-DF2 calculations of a fragment or a saddle in a layer of another, made after this rule was chosen, the mean rise was 0.52 eV, and 0.80 eV by this rule, whose mean error was 0.50 eV (77% of the rises' mean size). 40% of those layers were of O, CO, Cl or F, and 75% on pure metals. A full layer can jam, since a step's products need their whole size in it, which can give a false lack of growth. Growth can be very sensitive to those sizes: making one residue 7% smaller cut one cycle's a hundredfold, and giving fragments that differ only in H their own sizes, in place of one, moved some onsets by over 200 K, in several functionals alike. The model also assumes that H crowds only H, that bare metal atoms crowd only each other, that a co-reactant's own O, N, halogen, Si, B, Al or Zn species crowd only each other (but for O beside a halide or oxide precursor), and that all the rest crowd each other. In DFT's layers those groups do crowd each other. The assumption stands in for a real layer's defects and for reactions on top of it, so the groups' amounts can add up to more than a real face holds. One further run has a single group. Where a layer was calculated in two cells, and its lone fragment binds more strongly in the wider one than in the narrower, that gain is left out, as is any smaller repulsion."}, "checks_against_measurements": ["This model missed our pass mark against published processes (70% of each outcome right, and temperatures within 50 K, better than guessing their median and 75% in order). So did an earlier version, whose cases guided its changes. It ran at its own doses, on flat faces, and is fitted to no case, but wasn't built blind to any. Growth counted, self-limited or not, at any temperature that the paper tried, unless one foreign solid stayed favoured. The figures are rev-vdW-DF2's. Its new cases are too few for a pass. Of 6 processes that grew the metal, it grew it in 3, but all of those are just old cases with one more dose. In 6 that grew an oxide or a nitride, it grew no metal, but nothing else either. For 7 precursors, its temperatures of decomposition were a mean 219 K from the published ones (42% of the absolute temperature; +162 K with its sign), or 120 K (23%; +40 K) if their carbon can become graphite, against 85 K for guessing their median. Many of the published ones are only upper bounds, and one is disputed. On the old cases, which are no test of the changes, it grew the metal in 19 of the 24 that did (RPBE in 4, and rev-vdW-DF2 in 2 if every adsorbate crowds every other), and wrongly in 3 of the 11 that didn't. It was off by 78 K (16%; +58 K) in 18 lowest reported temperatures of growth, against 47 K for guessing, and by 267 K (50%; +255 K) in 8 of decomposition, or 126 K (24%; +37 K) with graphite, against 86 K. Temperatures outside 50 to 650 °C count as those ends, and without graphite 9 of the 15 precursors didn't decompose below 650 °C. Most of the processes that grew the metal burn the ligands of Ru, Rh or Ir, and none confirms the model's growth from a chloride, or of a silicide or an aluminide.", "The model also missed our pass mark on published processes for Co, Cu, Ni, Pt, W and four nitrides, with no silicide or aluminide among them. They were listed beforehand, but the model was then changed after runs on closely related cycles, and a few weren't calculated. In rev-vdW-DF2 it grew the metal in 13 of 15 that did (7 if every adsorbate crowds every other, and 4 in RPBE), though two of those were only a Cu precursor's own decomposition. The count stayed at 13 until more of nitrogen's steps were added, which made it 14, but that came after these results had been seen, so the gain is no test. It grew the metal in just 2 of 12 more that had been set aside as poorer tests. It grew a conducting nitride in 2 of 10 that did, and only from 450 °C. Of 28 that gave an oxide, another nitride or nothing, it wrongly grew the conductor in 11 (4 with that crowding), and nothing in 14. With O₂ or O₃ as the only co-reactant, all 12 processes of Co, Cu, Ni and W really gave oxides, but it gave the metal in 7. It was off by a mean 122 K (23% of the absolute temperature; +89 K with its sign) in 11 lowest reported temperatures of growth, most of all on the nitrides, against 79 K for guessing their median. In 11 temperatures of decomposition, many only bounds and none on Cu or Ni, it was off by 264 K (51%; +264 K), or 135 K (26%; +84 K) with graphite, against 66 K. Those figures count as 650 °C the 2 that didn't grow below that, and the 7 that didn't decompose (1 with graphite).", "Against the tabulated enthalpies of 26 whole reactions of 12 precursors (halides, carbonyls and RuO₄), for each molecule of precursor, the mean absolute error was 1.57 eV (47% of the mean size) in rev-vdW-DF2, 1.59 (47%) in r²SCAN+rVV10, 1.94 (57%) in optB88-vdW and 1.76 (52%) in RPBE. Every one was too far uphill in every method, so the methods' spread doesn't show this error. VASP repeated three of them in all but RPBE, and was a further 0.05 to 0.36 eV uphill (2% to 13% of the error). In rev-vdW-DF2, 93 differences between them of over 0.3 eV (5.1 on average) were 15% off, and 95% had the right sign. So rev-vdW-DF2 missed our pass mark (0.5 eV and 15%). For 3 that burn two precursors' ligands, the mean absolute error was 5.53 eV (8.9% of the mean size) in rev-vdW-DF2, 4.46 (7.1%) in r²SCAN+rVV10, 5.67 (9.1%) in optB88-vdW and 4.88 (7.8%) in RPBE. So rev-vdW-DF2 missed our pass mark (the same).", "Against 15 barriers of small molecules on Ru, Rh, Ir and NiAl, derived from measurements (three are those of functionals that match molecular beams, one of them RPBE), the mean absolute error was 0.41 eV (46% of the mean size) in rev-vdW-DF2, 0.50 (55%) in r²SCAN+rVV10, 0.35 (39%) in optB88-vdW and 0.16 (18%) in RPBE. On average rev-vdW-DF2 put the 7 from the gas 0.56 eV (77%) too low, the 5 splittings on the surface 0.29 eV (31%) too low and the 3 recombinations 0.28 eV (22%) too high. In rev-vdW-DF2, 29 differences between them of over 0.2 eV (0.87 on average) were 58% off, and 86% had the right sign. So rev-vdW-DF2 missed our pass mark (0.2 eV and 25%, with differences under 50% off and 85% right in sign). RPBE met it. Trends between faces are barely tested. No measured case had a halogen, a precursor or a large ligand, or was on Mo or a silicide.", "Against 9 binding energies of H, O and small molecules on Ru, Rh and Ir, derived from measurements, the mean absolute error was 0.33 eV (29% of the mean size) in rev-vdW-DF2, 0.49 (43%) in r²SCAN+rVV10, 0.33 (29%) in optB88-vdW and 0.29 (25%) in RPBE. In rev-vdW-DF2, all of them were too strong. RPBE's error is mostly that of NH₃ and two alkanes, which it binds too weakly or not at all. In rev-vdW-DF2, 7 differences between them of over 0.2 eV (0.61 on average) were 25% off, and 100% had the right sign. So rev-vdW-DF2 missed our pass mark (0.2 eV and 25%, with differences under 50% off and 85% right in sign). Trends between faces are barely tested. No measured case had a halogen, a precursor or a large ligand, or was on Mo or a compound."], "this_network": {"fragments": 124, "steps": {"with a saddle": 173, "with no saddle on their lowest proposed path": 4, "with an estimated top": 5, "dropped, since a fragment of theirs falls apart by itself": 1}, "layers": 20}, "how_steps_are_given": "Each functional's list is the reaction energy and the barrier (electronic, in eV), and log10 of the rate constant per second at 200, 300 and 400 °C. All are for the bare face, and count from reactants that lie apart, so crowding changes them. A rate is the constant times each reactant's coverage, and a landing's is for one site at its dose's pressure. The bonds and the prefactor are rev-vdW-DF2's, and the prefactor goes with the electronic barrier at 300 °C. The lists of fastest steps rank only scissions, chosen transfers and desorption, and not additions or most other reverse steps, which may be faster.", "cycle": {"simulation": "rev-vdW-DF2's at 400 °C", "outcome": "no growth of TiSi2, with solid SiC favoured", "route": "A closed route for one unit of film, which doesn't run at any useful rate. It's pieced together from the commonest steps in any of that simulation's cycles, with a preference for taking up a co-reactant and for ordinary by-products.", "net": {"reaction": "Ti(N(CH3)2)3Cp(g) + 2 SiH2Cl2(g) → TiSi2(s) + CpH(g) + 3 CH3NCH2(g) + H2(g) + 4 HCl(g)", "electronic energy, and free energy at 200, 300 and 400 °C with each gas at 1 bar, in eV": {"rev-vdW-DF2": [7.06, 2.49, 1.65, 0.81], "r²SCAN+rVV10": [7.86, 3.29, 2.45, 1.62], "optB88-vdW": [7.67, 3.1, 2.27, 1.43], "RPBE": [5.91, 1.34, 0.51, -0.33]}, "agreement": "The functionals agree on the sign at 300 °C, where they differ by up to 1.94 eV, or 113% of its mean size.", "by_other_methods": {"about": "Enthalpy at 298 K, partly from measurement. The gases and the solid's free atoms are in each method, in Gaussians, with rev-vdW-DF2's vibrations. The atoms condense by their elements' measured enthalpies of sublimation (CRC Handbook, 2000), and a compound forms from its elements in rev-vdW-DF2. It has no spin–orbit coupling, whose lowering of a heavy atom would put deposition further downhill. No rate or simulation uses it. Against the tabulated enthalpies of 12 reductions of gaseous halides and oxides by H₂, the mean absolute error was 0.46 eV (20% of the mean size) in ωB97M-V, 0.55 (23%) in ωB97M(2) and 0.35 (15%) in CCSD(T). So ωB97M-V missed our pass mark (0.5 eV and 15%). On the 26 reactions by which the slabs' methods were checked, the mean absolute error was 0.72 eV (21% of the mean size) in ωB97M-V, 0.85 (25%) in ωB97M(2) and 0.32 (9.4%) in CCSD(T). On the 3 that burn ligands, the mean absolute error was 1.68 eV (2.7% of the mean size) in ωB97M-V, 1.68 (2.7%) in ωB97M(2) and 0.32 (2.1%) in CCSD(T) (on the 1 that gave a value). No scored case had Rh or Ir.", "enthalpy_at_25_°C_eV": {"CCSD(T)": 6.45, "ωB97M-V": 6.02, "ωB97M(2)": 6.48}}}, "doses": [{"dose": "Ti(N(CH3)2)3Cp", "sum": "Ti(N(CH3)2)3Cp(g) + 2 Si* → TiSi2(s) + CpH(g) + 3 CH3NCH2(g) + H2(g)", "steps": [{"step": "Ti(N(CH3)2)3Cp(g) → Ti(N(CH3)2)3(Cp)*", "rev-vdW-DF2": [-1.23, 0.0, 3.7, 3.7, 3.6], "r²SCAN+rVV10": [-1.4, 0.0, 3.7, 3.7, 3.6], "optB88-vdW": [-1.35, 0.0, 3.7, 3.7, 3.6], "RPBE": [0.46, 0.46, -10.0, -8.8, -8.0]}, {"step": "Ti(N(CH3)2)3(Cp)* → Ti(CH3NCH2)(N(CH3)2)2(Cp)* + H*", "rev-vdW-DF2": [-0.31, 0.89, 6.8, 8.2, 9.2], "r²SCAN+rVV10": [-0.43, 0.94, 6.3, 7.8, 8.8], "optB88-vdW": [-0.25, 0.89, 6.7, 8.1, 9.2], "RPBE": [0.13, 0.41, 11.9, 12.1, 12.1], "bonds_at_the_saddle": "C–H 1.53 Å", "log10_prefactor": 16.0}, {"step": "Ti(CH3NCH2)(N(CH3)2)2(Cp)* → Ti(N(CH3)2)2(Cp)* + CH3NCH2*", "rev-vdW-DF2": [-0.91, 0.98, 1.7, 3.6, 4.9], "r²SCAN+rVV10": [-1.0, 0.79, 3.7, 5.2, 6.3], "optB88-vdW": [-0.74, 1.02, 1.2, 3.2, 4.5], "RPBE": [-0.28, 1.25, -1.1, 1.2, 2.9], "bonds_at_the_saddle": "Ti–N 3.39 Å", "log10_prefactor": 12.2}, {"step": "Ti(N(CH3)2)2(Cp)* → Ti(N(CH3)2)(Cp)* + N(CH3)2*", "rev-vdW-DF2": [-0.89, 0.16, 11.0, 11.2, 11.5], "r²SCAN+rVV10": [-0.89, 0.21, 10.5, 10.8, 11.1], "optB88-vdW": [-0.83, 0.13, 11.3, 11.5, 11.7], "RPBE": [-0.87, 0.04, 12.3, 12.3, 12.4], "bonds_at_the_saddle": "Ti–N 2.63 Å", "log10_prefactor": 12.7}, {"step": "Ti(N(CH3)2)(Cp)* → Ti(Cp)* + N(CH3)2*", "note": "Its lowest proposed path had no saddle. Any further barrier is the height of a pose on that path over the lowest one.", "rev-vdW-DF2": [-0.87, 0.2, 11.8, 12.2, 12.6], "r²SCAN+rVV10": [-0.88, 0.1, 12.9, 13.1, 13.1], "optB88-vdW": [-0.81, 0.17, 12.2, 12.5, 12.8], "RPBE": [-0.98, 0.0, 13.0, 13.1, 13.1], "log10_prefactor": 14.0}, {"step": "Ti(Cp)* → Ti* + (Cp)*", "note": "Its lowest proposed path only rose, with no saddle, so the barrier is a lower bound for that path.", "rev-vdW-DF2": [1.97, 2.37, -12.2, -7.8, -4.7], "r²SCAN+rVV10": [2.03, 2.47, -13.1, -8.6, -5.4], "optB88-vdW": [1.97, 2.34, -11.8, -7.5, -4.4], "RPBE": [2.16, 2.16, -10.0, -5.9, -3.1], "log10_prefactor": 13.1}, {"step": "N(CH3)2* → CH3NCH2* + H*", "times": "2", "rev-vdW-DF2": [0.35, 1.37, -0.1, 2.2, 3.8], "r²SCAN+rVV10": [0.28, 1.45, -0.9, 1.5, 3.2], "optB88-vdW": [0.37, 1.43, -0.6, 1.8, 3.4], "RPBE": [0.43, 1.5, -1.4, 1.1, 2.9], "bonds_at_the_saddle": "C–H 1.55 Å", "log10_prefactor": 14.3}, {"step": "(Cp)* + H* → CpH*", "rev-vdW-DF2": [-0.06, 0.9, 3.8, 5.4, 6.5], "r²SCAN+rVV10": [-0.08, 0.97, 3.0, 4.7, 5.9], "optB88-vdW": [-0.05, 0.95, 3.2, 4.9, 6.1], "RPBE": [-0.11, 0.87, 4.1, 5.6, 6.7], "bonds_at_the_saddle": "C–H 1.41 Å", "log10_prefactor": 13.3}, {"step": "CpH* → CpH(g)", "rev-vdW-DF2": [1.19, 1.19, 6.4, 8.4, 9.8], "r²SCAN+rVV10": [1.39, 1.39, 4.2, 6.7, 8.3], "optB88-vdW": [1.18, 1.18, 6.5, 8.5, 9.9], "RPBE": [0.11, 0.11, 13.0, 13.1, 13.1], "log10_prefactor": 18.9}, {"step": "CH3NCH2* → CH3NCH2(g)", "times": "3", "rev-vdW-DF2": [1.69, 1.69, 0.9, 3.8, 5.9], "r²SCAN+rVV10": [1.88, 1.88, -1.1, 2.2, 4.5], "optB88-vdW": [1.67, 1.67, 1.1, 4.0, 6.1], "RPBE": [0.7, 0.7, 11.4, 12.5, 13.1], "log10_prefactor": 18.7}, {"step": "2 H* → H2*", "note": "Its top is the highest of several saddles.", "rev-vdW-DF2": [0.77, 0.95, 3.6, 5.5, 6.8], "r²SCAN+rVV10": [0.99, 1.16, 1.5, 3.7, 5.3], "optB88-vdW": [0.72, 0.92, 4.0, 5.9, 7.1], "RPBE": [0.57, 0.84, 4.9, 6.5, 7.7], "bonds_at_the_saddle": "H–H 0.77 Å", "log10_prefactor": 13.9}, {"step": "H2* → H2(g)", "rev-vdW-DF2": [0.05, 0.05, 11.1, 11.0, 11.0], "r²SCAN+rVV10": [0.04, 0.04, 11.2, 11.1, 11.0], "optB88-vdW": [0.06, 0.06, 11.0, 10.9, 10.9], "RPBE": [-0.01, 0.0, 11.7, 11.5, 11.4], "log10_prefactor": 11.5}, {"step": "Ti* → Ti(s)", "reaction_energy_eV": {"rev-vdW-DF2": 0.47, "r²SCAN+rVV10": 0.6, "optB88-vdW": 0.43, "RPBE": 0.49}}, {"step": "1/2 Ti(s) + Si* → 1/2 TiSi2(s)", "times": "2", "reaction_energy_eV": {"rev-vdW-DF2": -0.81, "r²SCAN+rVV10": -0.82, "optB88-vdW": -0.71, "RPBE": -0.78}}]}, {"dose": "SiH2Cl2", "sum": "2 SiH2Cl2(g) → 4 HCl(g) + 2 Si*", "steps": [{"step": "SiH2Cl2(g) → SiH2Cl2*", "times": "2", "rev-vdW-DF2": [-0.33, 0.0, 4.9, 4.8, 4.6], "r²SCAN+rVV10": [-0.33, 0.0, 4.9, 4.9, 4.6], "optB88-vdW": [-0.41, 0.0, 4.9, 4.9, 4.8], "RPBE": [0.16, 0.16, 0.0, 0.5, 0.9]}, {"step": "SiH2Cl2* → SiHCl2* + H*", "times": "2", "note": "Its lowest proposed path had no saddle. Any further barrier is the height of a pose on that path over the lowest one.", "rev-vdW-DF2": [-1.03, 0.04, 12.2, 12.4, 12.4], "r²SCAN+rVV10": [-1.17, 0.05, 12.1, 12.2, 12.3], "optB88-vdW": [-0.89, 0.09, 11.7, 11.9, 12.0], "RPBE": [-0.62, 0.23, 10.2, 10.6, 11.0], "log10_prefactor": 12.7}, {"step": "SiHCl2* → SiCl2* + H*", "times": "2", "rev-vdW-DF2": [-0.21, 0.46, 8.7, 9.5, 10.0], "r²SCAN+rVV10": [-0.31, 0.57, 7.6, 8.5, 9.2], "optB88-vdW": [-0.16, 0.48, 8.5, 9.3, 9.9], "RPBE": [-0.25, 0.52, 8.2, 9.0, 9.6], "bonds_at_the_saddle": "Si–H 2.22 Å", "log10_prefactor": 13.6}, {"step": "SiCl2* → SiCl* + Cl*", "times": "2", "rev-vdW-DF2": [-0.72, 0.4, 8.2, 9.0, 9.5], "r²SCAN+rVV10": [-0.73, 0.6, 6.2, 7.3, 8.0], "optB88-vdW": [-0.6, 0.45, 7.7, 8.5, 9.1], "RPBE": [-0.56, 0.66, 5.4, 6.7, 7.5], "bonds_at_the_saddle": "Si–Cl 2.38 Å", "log10_prefactor": 12.5}, {"step": "SiCl* → Cl* + Si*", "times": "2", "rev-vdW-DF2": [-0.18, 0.71, 5.0, 6.3, 7.2], "r²SCAN+rVV10": [-0.22, 0.82, 3.9, 5.4, 6.4], "optB88-vdW": [-0.23, 0.74, 4.7, 6.0, 7.0], "RPBE": [0.05, 0.78, 4.3, 5.7, 6.7], "bonds_at_the_saddle": "Si–Cl 2.57 Å", "log10_prefactor": 12.6}, {"step": "Cl* + H* → HCl*", "times": "4", "rev-vdW-DF2": [1.66, 1.71, -4.5, -1.3, 0.9], "r²SCAN+rVV10": [1.87, 1.92, -6.7, -3.1, -0.7], "optB88-vdW": [1.63, 1.7, -4.3, -1.2, 1.0], "RPBE": [1.31, 1.49, -2.0, 0.7, 2.6], "bonds_at_the_saddle": "Cl–H 1.43 Å", "log10_prefactor": 13.7}, {"step": "HCl* → HCl(g)", "times": "4", "rev-vdW-DF2": [0.25, 0.25, 11.9, 12.2, 12.4], "r²SCAN+rVV10": [0.24, 0.24, 11.9, 12.2, 12.4], "optB88-vdW": [0.28, 0.28, 11.5, 11.9, 12.2], "RPBE": [0.01, 0.01, 13.0, 13.1, 13.1], "log10_prefactor": 14.4}]}]}, "competing_reactions": {"fastest_steps_of_each_reactant_and_ligand": {"Ti(N(CH3)2)3(Cp)*": [{"step": "Ti(N(CH3)2)3(Cp)* → Ti(N(CH3)2)3Cp(g)", "rev-vdW-DF2": [1.23, 1.23, 8.7, 10.7, 12.1], "r²SCAN+rVV10": [1.4, 1.4, 6.9, 9.2, 10.9], "optB88-vdW": [1.35, 1.35, 7.4, 9.7, 11.2], "RPBE": [-0.46, 0.0, 13.0, 13.1, 13.1], "log10_prefactor": 21.5}, {"step": "Ti(N(CH3)2)3(Cp)* → Ti(CH3NCH2)(N(CH3)2)2(Cp)* + H*", "values": "as above"}, {"step": "Ti(N(CH3)2)3(Cp)* → Ti(cyclo[CCHCHCHCH])(N(CH3)2)3* + H*", "rev-vdW-DF2": [-0.51, 0.82, 5.5, 6.8, 7.7], "r²SCAN+rVV10": [-0.7, 0.76, 6.1, 7.3, 8.1], "optB88-vdW": [-0.4, 0.95, 4.2, 5.7, 6.7], "RPBE": [0.22, 1.49, -1.6, 0.9, 2.7], "bonds_at_the_saddle": "C–H 1.43 Å", "log10_prefactor": 14.0}], "SiH2Cl2*": [{"step": "SiH2Cl2* → SiH2Cl2(g)", "rev-vdW-DF2": [0.33, 0.33, 12.7, 13.1, 13.1], "r²SCAN+rVV10": [0.33, 0.33, 12.7, 13.1, 13.1], "optB88-vdW": [0.41, 0.41, 11.8, 12.4, 12.7], "RPBE": [-0.16, 0.0, 13.0, 13.1, 13.1], "log10_prefactor": 15.9}, {"step": "SiH2Cl2* → SiHCl2* + H*", "values": "as above"}, {"step": "SiH2Cl2* → SiH2Cl* + Cl*", "note": "Its top is the highest of several saddles.", "rev-vdW-DF2": [-1.32, 0.3, 8.7, 9.2, 9.5], "r²SCAN+rVV10": [-1.44, 0.41, 7.5, 8.2, 8.7], "optB88-vdW": [-1.19, 0.47, 7.0, 7.8, 8.3], "RPBE": [-0.82, 0.83, 3.1, 4.6, 5.6], "bonds_at_the_saddle": "Cl–Si 2.56 Å", "log10_prefactor": 11.8}], "N(CH3)2*": [{"step": "N(CH3)2* → CH3NCH2* + H*", "values": "as above"}], "(Cp)*": [{"step": "(Cp)* → cyclo[CCHCHCHCH]* + H*", "rev-vdW-DF2": [-0.24, 0.86, 5.6, 7.0, 7.9], "r²SCAN+rVV10": [-0.32, 0.94, 4.7, 6.2, 7.3], "optB88-vdW": [-0.09, 0.89, 5.3, 6.7, 7.7], "RPBE": [0.19, 0.8, 6.3, 7.5, 8.4], "bonds_at_the_saddle": "C–H 1.65 Å", "log10_prefactor": 14.5}, {"step": "(Cp)* → CHCHCHCHCH*", "rev-vdW-DF2": [-0.21, 0.87, 4.2, 5.6, 6.6], "r²SCAN+rVV10": [-0.2, 0.88, 4.1, 5.5, 6.5], "optB88-vdW": [-0.12, 0.97, 3.1, 4.7, 5.9], "RPBE": [0.16, 1.16, 1.1, 3.1, 4.4], "bonds_at_the_saddle": "C–C 2.21 Å", "log10_prefactor": 13.3}]}, "the_precursor_alone": {"about": "One dose and purge of the precursor on the clean face at 400 °C, in rev-vdW-DF2's simulation.", "gases_given_off_less_taken_up_per_nm2": {"H2(g)": 3.0, "Ti(N(CH3)2)3Cp(g)": -0.33}, "left_on_each_nm2": {"Si*": 3.8, "C*": 2.1, "N*": 0.99, "Ti(Cp)*": 0.23, "Ti(cyclo[CCHCHCHCH])*": 0.084}, "one_of_its_routes": "Ti(N(CH3)2)3Cp(g) → Ti(Cp)* + 9 H2(g) + 6 C* + 3 N*", "steps": [{"step": "Ti(N(CH3)2)3Cp(g) → Ti(N(CH3)2)3(Cp)*", "values": "as above"}, {"step": "Ti(N(CH3)2)3(Cp)* → Ti(CH3NCH2)(N(CH3)2)2(Cp)* + H*", "values": "as above"}, {"step": "Ti(CH3NCH2)(N(CH3)2)2(Cp)* → Ti(N(CH3)2)2(Cp)* + CH3NCH2*", "values": "as above"}, {"step": "Ti(N(CH3)2)2(Cp)* → Ti(N(CH3)2)(Cp)* + N(CH3)2*", "values": "as above"}, {"step": "Ti(N(CH3)2)(Cp)* → Ti(Cp)* + N(CH3)2*", "values": "as above"}, {"step": "N(CH3)2* → CH3NCH2* + H*", "times": "2", "values": "as above"}, {"step": "CH3NCH2* → CH3NCH* + H*", "times": "3", "rev-vdW-DF2": [-0.12, 0.59, 8.3, 9.2, 9.8], "r²SCAN+rVV10": [-0.13, 0.67, 7.5, 8.5, 9.2], "optB88-vdW": [-0.13, 0.66, 7.6, 8.5, 9.2], "RPBE": [-0.18, 0.76, 6.5, 7.6, 8.5], "bonds_at_the_saddle": "C–H 1.59 Å", "log10_prefactor": 14.3}, {"step": "CH3NCH* → CH3NC* + H*", "times": "3", "rev-vdW-DF2": [0.24, 0.67, 6.9, 7.9, 8.6], "r²SCAN+rVV10": [0.28, 0.76, 5.9, 7.1, 7.9], "optB88-vdW": [0.31, 0.77, 5.9, 7.1, 7.9], "RPBE": [0.53, 0.96, 3.8, 5.3, 6.4], "bonds_at_the_saddle": "C–H 1.59 Å", "log10_prefactor": 13.8}, {"step": "CH3NC* → CH3N* + C*", "times": "3", "rev-vdW-DF2": [-1.12, 0.8, 5.3, 6.7, 7.7], "r²SCAN+rVV10": [-1.26, 0.82, 5.0, 6.5, 7.6], "optB88-vdW": [-1.23, 0.74, 5.9, 7.2, 8.1], "RPBE": [-1.06, 0.84, 4.9, 6.4, 7.4], "bonds_at_the_saddle": "C–N 1.91 Å", "log10_prefactor": 13.7}, {"step": "CH3N* → CH2N* + H*", "times": "3", "rev-vdW-DF2": [0.24, 0.92, 4.4, 5.8, 6.9], "r²SCAN+rVV10": [0.19, 0.95, 4.0, 5.5, 6.6], "optB88-vdW": [0.31, 0.99, 3.7, 5.2, 6.3], "RPBE": [0.41, 1.07, 2.8, 4.5, 5.7], "bonds_at_the_saddle": "C–H 1.67 Å", "log10_prefactor": 13.9}, {"step": "CH2N* → HCN* + H*", "times": "3", "rev-vdW-DF2": [0.21, 0.83, 5.4, 6.7, 7.7], "r²SCAN+rVV10": [0.2, 0.9, 4.7, 6.2, 7.2], "optB88-vdW": [0.21, 0.86, 5.1, 6.5, 7.4], "RPBE": [0.28, 0.91, 4.6, 6.1, 7.1], "bonds_at_the_saddle": "C–H 1.67 Å", "log10_prefactor": 14.1}, {"step": "HCN* → CH* + N*", "times": "3", "rev-vdW-DF2": [-1.09, 0.76, 5.4, 6.7, 7.7], "r²SCAN+rVV10": [-1.34, 0.71, 5.9, 7.2, 8.1], "optB88-vdW": [-1.13, 0.79, 5.0, 6.4, 7.4], "RPBE": [-1.08, 0.72, 5.8, 7.1, 8.0], "bonds_at_the_saddle": "C–N 1.85 Å", "log10_prefactor": 13.4}, {"step": "CH* → C* + H*", "times": "3", "rev-vdW-DF2": [0.19, 1.5, -1.5, 1.1, 2.9], "r²SCAN+rVV10": [0.19, 1.67, -3.3, -0.5, 1.6], "optB88-vdW": [0.15, 1.51, -1.6, 1.0, 2.8], "RPBE": [0.3, 1.57, -2.3, 0.4, 2.3], "bonds_at_the_saddle": "C–H 1.61 Å", "log10_prefactor": 14.2}, {"step": "2 H* → H2*", "times": "9", "values": "as above"}, {"step": "H2* → H2(g)", "times": "9", "values": "as above"}]}, "by_thermodynamics": {"about": "Each reactant's most favourable overall reaction by itself or with the film, whatever its rate, among the calculated solids and this network's gases, by rev-vdW-DF2's free energy at 300 °C.", "Ti(N(CH3)2)3Cp": {"reaction": "13/3 TiSi2(s) + Ti(N(CH3)2)3Cp(g) → 26/3 SiC(s) + 7/3 TiC(s) + 3 TiN(s) + 23/2 H2(g)", "electronic energy, and free energy at 200, 300 and 400 °C with each gas at 1 bar, in eV": {"rev-vdW-DF2": [-9.27, -16.82, -17.86, -18.92], "r²SCAN+rVV10": [-10.16, -17.71, -18.75, -19.81], "optB88-vdW": [-10.76, -18.32, -19.36, -20.41], "RPBE": [-4.44, -11.99, -13.03, -14.09]}, "agreement": "The functionals agree on the sign at 300 °C, where they differ by up to 6.33 eV, or 37% of its mean size."}, "SiH2Cl2": {"reaction": "1/2 TiSi2(s) + SiH2Cl2(g) → 2 Si(s) + 1/2 TiCl4(g) + H2(g)", "electronic energy, and free energy at 200, 300 and 400 °C with each gas at 1 bar, in eV": {"rev-vdW-DF2": [-0.24, -0.46, -0.5, -0.54], "r²SCAN+rVV10": [-0.2, -0.42, -0.46, -0.5], "optB88-vdW": [-0.43, -0.65, -0.69, -0.73], "RPBE": [-0.13, -0.35, -0.39, -0.43]}, "agreement": "The functionals agree on the sign at 300 °C, where they differ by up to 0.30 eV, or 59% of its mean size."}}, "decomposition_in_the_gas": {"method": "Single points in Gaussian bases in our DFT code, on PBE0-D3(BJ) structures, for the single steps that a search with the learned potential OrbMol-v2 found likeliest. Saddles have transition-state theory's rates, and bonds that break without one a ceiling, from rejoining at every collision. The rates are for 10 Pa of the vapour in 100 Pa of N2, and are forward ones alone, so less is lost where the products rejoin. Surfaces, chains and routes of several steps aren't counted, and can be far faster. Against 5 measured rates of silanes' and aluminium alkyls' eliminations at high pressure, the rates were off by a mean factor of 18.1 in ωB97M-V, 19.8 in PBE0-D3(BJ) and 86.0 in r²SCAN-D4. As free-energy barriers, in ωB97M-V, 8 differences between them of over 0.2 eV (0.68 on average) were 29% off, and 100% had the right sign. So ωB97M-V missed our pass mark (tenfold, with differences under 50% off and 85% right in sign). No transition metal's rate was checked, nor the slowing at low pressure. These rates aren't in the simulation.", "Ti(N(CH3)2)3Cp": {"fastest_at_400_°C": "Ti(N(CH3)2)3Cp → Ti(CH3NCH2)(N(CH3)2)Cp + HN(CH3)2", "log10 of the calculated channels' forward rate per second at 200, 300 and 400 °C": {"ωB97M-V": [-1.6, 0.9, 2.6], "PBE0-D3(BJ)": [-0.1, 2.1, 3.7], "r²SCAN-D4": [-0.2, 2.0, 3.6], "ωB97M(2)": [-1.1, 1.2, 2.9], "CCSD(T)": [-1.4, 1.0, 2.8]}}, "SiH2Cl2": {"fastest_at_400_°C": "SiH2Cl2 → SiHCl + HCl", "log10 of the calculated channels' forward rate per second at 200, 300 and 400 °C": {"ωB97M-V": [-18.9, -13.3, -9.4], "PBE0-D3(BJ)": [-17.4, -12.1, -8.4], "r²SCAN-D4": [-18.2, -12.7, -8.9], "ωB97M(2)": [-19.7, -14.0, -10.0], "CCSD(T)": [-19.3, -13.6, -9.7]}}}}, "simulated_growth": {"about": "Simulated every 25 °C. Growth is the metal's atoms a nm² in the last cycle, and counts from 0.15. It's unlimited, as in chemical vapour deposition, if it's over 30 or if a dose of the precursor by itself still deposits over a quarter as much after 200 to 1,900 s of it, on the shared steps, which lack any traps or routes that this cycle's add. That deposit may then still be changing, by tenfold or more. What one reactant deposits otherwise is named at about that share, and etching is a net loss of the metal. Such rates assume an endless supply of gas. Self-limited growth needn't be saturated, since the cycle may clear the residues that stop a reactant by itself. A window is where growth is self-limited, the metal's share of the deposit is within 9 at.% of the film's, the precursor doesn't go on depositing with its residues, and no foreign solid is named. One is named only if it's favoured at the end of every dose (in unlimited growth, of the precursor's), among the elements and the incomplete set of compounds, nearly all binary, that were calculated. The face also has to hold over one atom a nm² of each of its foreign elements, even if only in whole ligands, so a solid may be favoured within a window too. Of several, the one that gains most for each of its atoms is named, though another may be more stable. All four functionals put every checked deposition from a halide, a carbonyl or RuO4 too far uphill, by about half of its enthalpy's mean size, so a lack of growth, or etching, may be false even where they agree.", "doubt": "The precursor's carbon has no sink in the model's main runs, so any that stays shuts the face, and limits the growth by assumption. A lack of deposition by the precursor alone, or a window's upper end, is therefore no sign that it's stable. In the other limit, if its carbon can also become graphite with no barrier, which may be too easy, the precursor alone first goes on depositing at 575 °C in rev-vdW-DF2. Only bare C atoms and chains become graphite, so any other fragments can jam the face, and delay that by over 100 K. ", "rev-vdW-DF2": {"outcomes": {"50 to 100 °C": "no growth of TiSi2, with solid Si3N4 favoured", "125 to 175 °C": "no growth of TiSi2, with solid SiC favoured", "200 to 275 °C": "no growth of TiSi2, with solid Si3N4 favoured", "300 to 650 °C": "no growth of TiSi2, with solid SiC favoured"}, "°C": [100, 150, 200, 250, 300, 350, 400], "Ti in a cycle": [0, 0, 0, 0, 0, 0, 0], "Si in a cycle": [0, 0, 0, -0.0099, 0, 0, 0], "Ti from the precursor alone, with no sink for its carbon": [0, 0, 0, 0, 0, 0, 0], "Ti from the precursor alone, if its residues can form solids, and its carbon graphite, with no barrier": [0, 0, 0, 0, 0, 0, 0], "still_changing_in_the_last_cycle": "275 to 300 °C", "C left in broken ligands by its first dose": [4.9, 4.3, 3.0, 2.3, 2.1, 2.1, 2.5], "at_400_°C_where_the_cycles_give_no_growth": {"left_on_each_nm2": {"Si*": 14, "C*": 2.5, "N*": 0.8, "Ti(cyclo[CCHCHCHCH])*": 0.2}, "most_limiting_step": "None was confirmed. Making Ti(cyclo[CCHCHCHCH])* → Ti* + cyclo[CCHCHCHCH]* ten times faster both ways raises the growth a few cycles later from 0.0004 to 0.0058, the most of 29 tried that pile up no residue, but that gain fades. Over the last 20 of 200 more cycles the mean growth is -9.2e-05 with that haste, and 0.00024 without. No other step was followed so long."}}, "r²SCAN+rVV10": {"outcomes": {"50 °C": "no growth of TiSi2, with solid TiN favoured", "75 to 125 °C": "no growth of TiSi2, with solid Si3N4 favoured", "150 to 200 °C": "no growth of TiSi2, with solid SiC favoured", "225 to 275 °C": "no growth of TiSi2, with solid Si3N4 favoured", "300 °C": "no growth of TiSi2, with solid SiC favoured", "325 to 350 °C": "no growth of TiSi2, with solid Si3N4 favoured", "375 to 650 °C": "no growth of TiSi2, with solid SiC favoured"}, "°C": [100, 150, 200, 250, 300, 350, 400], "Ti in a cycle": [0, 0, 0, 0, 0, 0, 0], "Si in a cycle": [0, 0, 0, 0, 0, -0.0052, 0], "Ti from the precursor alone, with no sink for its carbon": [0, 0, 0, 0, 0, 0, 0], "Ti from the precursor alone, if its residues can form solids, and its carbon graphite, with no barrier": [0, 0, 0, 0, 0, 0, 0], "still_changing_in_the_last_cycle": "75 and 350 °C", "C left in broken ligands by its first dose": [10, 6.5, 4.8, 3.7, 3.0, 2.5, 2.4], "at_400_°C_where_the_cycles_give_no_growth": {"left_on_each_nm2": {"Si*": 14, "C*": 2.4, "N*": 0.96, "Ti(cyclo[CCHCHCHCH])*": 0.24}, "most_limiting_step": "None was confirmed. Making Ti(cyclo[CCHCHCHCH])* → Ti* + cyclo[CCHCHCHCH]* ten times faster both ways raises the growth a few cycles later from -0.0003 to 0.0016, the most of 35 tried that pile up no residue, but that gain fades. Over the last 20 of 200 more cycles the mean growth is 0.00019 with that haste, and 9.3e-05 without. No other step was followed so long."}}, "optB88-vdW": {"outcomes": {"50 to 100 °C": "no growth of TiSi2, with solid Si3N4 favoured", "125 to 150 °C": "no growth of TiSi2, with solid SiC favoured", "175 to 225 °C": "no growth of TiSi2, with solid Si3N4 favoured", "250 to 275 °C": "no growth of TiSi2, with solid SiC favoured", "300 to 350 °C": "no growth of TiSi2, with solid Si3N4 favoured", "375 to 650 °C": "no growth of TiSi2, with solid SiC favoured"}, "°C": [100, 150, 200, 250, 300, 350, 400], "Ti in a cycle": [0, 0, 0, 0, 0, 0, 0], "Si in a cycle": [0, 0, -0.0072, -0.0059, 0, 0, 0], "Ti from the precursor alone, with no sink for its carbon": [0, 0, 0, 0, 0, 0, 0], "Ti from the precursor alone, if its residues can form solids, and its carbon graphite, with no barrier": [0, 0, 0, 0, 0, 0, 0.005], "still_changing_in_the_last_cycle": "225 to 250 °C", "C left in broken ligands by its first dose": [3.0, 3.7, 3.6, 2.6, 2.1, 2.0, 2.1], "at_400_°C_where_the_cycles_give_no_growth": {"left_on_each_nm2": {"Si*": 14, "C*": 3.0, "N*": 0.7, "Ti(cyclo[CCHCHCHCH])*": 0.094}, "most_limiting_step": "None was confirmed. Making Ti(cyclo[CCHCHCHCH])* → Ti* + cyclo[CCHCHCHCH]* ten times faster both ways raises the growth a few cycles later from 0.0003 to 0.0029, the most of 32 tried that pile up no residue, but that gain fades. Over the last 20 of 200 more cycles the mean growth is -0.00011 with that haste, and -9.9e-05 without. No other step was followed so long."}}, "RPBE": {"outcomes": {"50 to 650 °C": "no growth of TiSi2"}, "°C": [100, 150, 200, 250, 300, 350, 400], "Ti in a cycle": [0, 0, 0, 0, 0, 0, 0], "Si in a cycle": [0, 0, 0, 0, 0, 0, 0], "Ti from the precursor alone, with no sink for its carbon": [0, 0, 0, 0, 0, 0, 0], "Ti from the precursor alone, if its residues can form solids, and its carbon graphite, with no barrier": [0, 0, 0, 0, 0, 0, 0], "C left in broken ligands by its first dose": [0, 0, 0, 0, 0, 0, 0], "at_400_°C_where_the_cycles_give_no_growth": {"left_on_each_nm2": {"Si*": 3.8}}}, "rev-vdW-DF2, if every adsorbate crowds every other": {"50 to 650 °C": "no growth of TiSi2"}, "rev-vdW-DF2, if a metal atom can join or leave the film with one halogen, as at a kink": {"50 to 100 °C": "no growth of TiSi2, with solid Si3N4 favoured", "125 to 175 °C": "no growth of TiSi2, with solid SiC favoured", "200 to 275 °C": "no growth of TiSi2, with solid Si3N4 favoured", "300 to 650 °C": "no growth of TiSi2, with solid SiC favoured"}}, "one_simulated_cycle": {"about": "Cycle 100 of rev-vdW-DF2's simulation at 400 °C, on each nm². Only the largest amounts are given.", "doses": [{"dose": "Ti(N(CH3)2)3Cp", "gases_given_off_less_taken_up": {}, "left_after_its_purge": {"Si*": 14, "C*": 2.5, "N*": 0.8, "Ti(cyclo[CCHCHCHCH])*": 0.2}, "change_in_solids": {}}, {"dose": "SiH2Cl2", "gases_given_off_less_taken_up": {"SiH2Cl2(g)": -59, "H2(g)": 59, "SiCl2(g)": 59}, "left_after_its_purge": {"Si*": 14, "C*": 2.5, "N*": 0.8, "Ti(cyclo[CCHCHCHCH])*": 0.2}, "change_in_solids": {}}]}, "simulated_window_up_to_400_°C": {"rev-vdW-DF2": "none", "r²SCAN+rVV10": "none", "optB88-vdW": "none", "RPBE": "none", "agreement": "No functional has one.", "rev-vdW-DF2, if every adsorbate crowds every other": "none", "rev-vdW-DF2, if a metal atom can join or leave the film with one halogen, as at a kink": "none"}}